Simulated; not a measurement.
{"formula": "Pd3Bi2Sb", "space_group": "Cmcm", "property": "relaxed structure and formation energy", "method": {"name": "r²SCAN", "program": "dft", "known_error": "On compounds other than oxides and halides in our tests, it missed measured formation enthalpies by 0.06 eV per atom and volumes by 1.6% on average. Its competing phases and elements may have used any of our builds. Put on one zero, their energies agreed within 0.13 meV per atom in nine of ten, but about one magnetic run in fifty ended in another state."}, "notes": ["A learned potential took the relaxation's first steps, and DFT finished it. No distortion of lower symmetry was looked for, except any that an order of spins or orbitals brings, so the crystal may be unstable against one.", "The hull is built from a list of measured and predicted phases of these elements, in the same method. Most of those were relaxed by a learned potential and then loosely by DFT, which in a few left the potential's cell as it was.", "In our tests the cohesive energies of 22 transition metals missed by 0.4 eV per atom on average, and a compound carries its elements' errors in proportion.", "Without spin–orbit coupling, which lowers free atoms of Tl, Pb, Bi and Po, the cohesive energy is too high.", "The states at the Fermi level are averaged over about 0.1 eV.", "A label such as Pd1 counts that element's sites, in the structure's order.", "The formation energy is relative to fcc Pd (ferromagnetic in r²SCAN, unlike the real metal; the moments lower that metal by about 10 meV per Pd atom), rhombohedral Bi and rhombohedral Sb.", "Our list of phases has no other structure of this formula, so none was compared."], "structure": {"cell": {"a": 12.512, "b": 7.335, "c": 5.737}, "sites": [["Pd", "4a", 0, 0, 0], ["Pd", "8e", 0.3479, 0, 0], ["Bi", "8g", 0.1724, 0.1645, 0.25], ["Sb", "4c", 0, 0.6806, 0.25]], "relaxed_in": "r²SCAN", "before_relaxation": {"source": "a calculated one from the Alexandria database", "space_group": "Cmcm", "cell": {"a": 12.543, "b": 7.492, "c": 5.747}, "sites": [["Pd", "4a", 0, 0, 0], ["Pd", "8e", 0.351, 0, 0], ["Bi", "8g", 0.1739, 0.1661, 0.25], ["Sb", "4c", 0, 0.6865, 0.25]]}}, "values": {"formation_energy_eV_per_atom": -0.345, "energy_above_hull_meV_per_atom": 0, "cohesive_energy_eV_per_atom": 3.58, "band_gap_eV": 0.0, "states_at_fermi_level_per_eV_per_atom": 0.44, "unenhanced_sommerfeld_coefficient_mJ_per_K2_per_mol_of_atoms": 1.04, "density_g_per_cm3": 10.84, "volume_Å3_per_atom": 21.94, "magnetic_order": "none", "formation_energy_with_spin_orbit_eV_per_atom": -0.31, "band_gap_with_spin_orbit_eV": 0.0, "states_at_fermi_level_with_spin_orbit_per_eV_per_atom": 0.48, "dimensions_of_bonding": 3, "is_polar": false, "nearest_neighbours_Å": {"Pd–Sb": 2.73, "Pd–Bi": 2.86}, "neighbours": {"Pd1": "2 Sb at 2.75 Å, 4 Bi at 2.86 Å and 2 Pd at 2.87 Å", "Pd2": "2 Sb at 2.73 Å, 4 Bi (2 at 2.86 and 2 at 2.89 Å) and 2 Pd at 2.87 Å", "Bi": "6 Pd (4 at 2.86 and 2 at 2.89 Å)", "Sb": "6 Pd (4 at 2.73 and 2 at 2.75 Å) [distorted trigonal prism]"}, "shortest_distances_of_other_pairs_Å": {"Bi–Bi": 3.68, "Bi–Sb": 3.76, "Sb–Sb": 3.9}, "lowest_mixture_of_other_formulas": [{"formula": "Pd2BiSb", "space_group": "Pbcm", "share_of_atoms": 0.667, "formation_energy_eV_per_atom": -0.368, "structure_is_from": "Alexandria"}, {"formula": "PdBi", "space_group": "P6_3/mmc", "share_of_atoms": 0.333, "formation_energy_eV_per_atom": -0.298, "structure_is_from": "the Materials Project"}], "energy_above_that_mixture_meV_per_atom": 0}, "notes_on_the_results": {"notes": ["The values with spin–orbit coupling rest on a further run, with no atom moved. All the others leave it out. In our tests on four compounds of Pb, formation energies lay 0.12 eV per atom below measured enthalpies on average without the coupling, and 0.03 below with it. The coupling's change in the states at the Fermi level is only rough, above all near a band's edge, since its tetrahedra aren't corrected for the bands' curvature.", "The relaxed crystal is itself among the listed phases, one from Alexandria.", "No lower state came from starting with parallel spins."]}, "run_times": {"relaxation_and_ground_state": ["The learned potential PET-MAD, first guess at the structure, which DFT may not use (12 atoms): 15 s on 4 vCPUs (AMD EPYC).", "r²SCAN single point, 5 runs (12 atoms): from 13 s (120 k-points, light settings) to 33 s (320 k-points) on 4 vCPUs (AMD EPYC), summing to 1.8 min.", "r²SCAN relaxation (12 atoms, 175 k-points, 5 steps): 14 s on 16 vCPUs (AMD EPYC).", "r²SCAN single point with band energies (12 atoms, 160 k-points, bands at 166 k-points): 17 s on 16 vCPUs (AMD EPYC).", "r²SCAN single point with density of states (12 atoms, 80 k-points, 640-point k-mesh for the density of states): 15 s on 16 vCPUs (AMD EPYC).", "r²SCAN+SOC single point with density of states (12 atoms, 80 k-points, 640-point k-mesh for the density of states): 56 s on 16 vCPUs (AMD EPYC).", "Together these used 35 vCPU-minutes."]}}